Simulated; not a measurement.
{"title": "HCl breaking the Si–O back bond of (*O)₂(*S)SiF, on α-cristobalite SiO₂(101) with 4.9 single silanols per nm²", "sort": "cleavage of a back bond", "process": "chemical etching, by neutral molecules or atoms in a vacuum, with no ions, light or solvent", "equation": "(*O)₂(*S)SiF + HCl(g) → (*O)(*S)SiClF + *OH", "notation": "A star marks an atom that is bound to the rest of the solid, a dot a dangling bond, and (g) one molecule or atom in the gas.", "surface": "α-cristobalite SiO₂(101) with 4.9 single silanols per nm². S took the place of one of the O atoms that bind the reacting atom to the solid. On the reacting Si atom, F took the place of OH.", "molecules": ["HCl, hydrogen chloride"], "series": [{"series": "A molecule breaks one of a surface atom's bonds (the proton's relay: none; the surface: α-cristobalite SiO₂(101) with 4.9 single silanols per nm²; the site: 1; the bond: to *O (a back bond); the atom's end groups: F; the atom's bonds to the solid: 3; the atom's replaced neighbours: 1 S)", "what_changes": "the etchant", "here": "HCl"}, {"series": "A molecule breaks one of a surface atom's bonds (the etchant: HCl; the proton's relay: none; the surface: α-cristobalite SiO₂(101) with 4.9 single silanols per nm²; the site: 1; the atom's end groups: F; the atom's bonds to the solid: 3; the atom's replaced neighbours: 1 S; the kind of bond: one to the solid)", "what_changes": "the bond", "here": "to *O (a back bond)"}, {"series": "A molecule breaks one of a surface atom's bonds (the etchant: HCl; the proton's relay: none; the surface: α-cristobalite SiO₂(101) with 4.9 single silanols per nm²; the site: 1; the atom's end groups: F; the atom's bonds to the solid: 3; the kind of bond: one to the solid)", "what_changes": "the atom's replaced neighbours, and where an atom has unlike bonds the one that breaks", "here": "1 S, bond to *O (a back bond)"}], "method": {"slab": "The slab was cut from the bulk crystal, with two sheets of tetrahedra. Its lowest layers are held at the bulk's places, and their cut bonds are capped with H. Its top was annealed with the learned potential PET-MAD-S 1.6, and r²SCAN+rVV10 then chose among several forms. For this record DFT relaxed all but the 40 held atoms of the slab's 111 (Si₃₂H₁₅SO₆₂F), in a periodic cell of 12.86 by 12.86 Å at 99° (1.63 nm²) that is 22.5 Å high.", "dft": "Plane-wave PAW DFT, with a cutoff of 570 eV (around which the plane waves fade out), the Γ point alone, Gaussian smearing of 0.01 eV and a dipole correction. Each gas is one molecule in a box, at the same cutoff. Structures were converged on r²SCAN+rVV10's own forces, to 0.03 eV/Å unless a doubt says otherwise, by our optimiser, in which a learned potential only chooses the next point. Each energy is then a single point with a search for lower electronic states, magnetic ones included. The values in HSE06-D3(BJ), rev-vdW-DF2, RPBE and ωB97M-V are such single points on r²SCAN+rVV10's structures, and not those methods' own minima or saddles. RPBE has no dispersion term, so can put a state that dispersion binds, as it does a large adsorbed molecule, far too high.", "search": "Paths were searched with the potential PET-MAD (PET-MAD-S 1.6, learned from r²SCAN without spin), with D3(BJ) added. From 2 choices of reacting atoms it relaxed 155 poses with the bonds half made, tried to climb from 5 of them to saddles, and drove the bonds from 16 other starts, and found 19 paths, repeats included. 4 of the lowest paths were then tried in DFT. The record gives one that runs downhill from the gas if there is one, and otherwise the lowest, preferring those without side reactions. Each saddle has a negative curvature in DFT, and was followed down on both sides. A lower path, or another reaction altogether, may exist. Any barrier between the gas and the path's start wasn't searched for in DFT. Beside those counts, a second search from 22 new starts, with another learned potential, offered DFT one further path. The lowest product was also sought by a second search, from new starts. DFT also relaxed an adsorbed form that an earlier search had met on this surface, for this step or another. That gave the adsorbed complex.", "clusters": "A value “on a cluster” is the slab's in ωB97M-V, plus the named method's less ωB97M-V's on H6ClFO2SSi2, which is cut from each structure around the reacting atoms, with H on its 5 cut bonds. A gas is its own cluster. Those runs are the DFT code's, all-electron and scalar-relativistic, with the functionals in x2c-TZVPPall with added diffuse functions, and with no counterpoise correction. CCSD(T) is on restricted Hartree–Fock orbitals, with a frozen core and frozen natural orbitals, in x2c-TZVPPall, and MP2 adds the step to x2c-QZVPPall with diffuse functions, without extrapolating. Whatever the cluster leaves out, such as most of a molecule's binding by dispersion, stays the hybrid's. As a test of the cut, the change from r²SCAN+rVV10 to ωB97M-V in the barrier differs by 0.03 eV between cluster and slab, or 2% of that value. The lowest product has a cluster of its own, around its reacting atoms and any other changed bonds, which is cut from the surface before the step too. No test of that cut is given.", "zero_point_terms": "They are harmonic, from the vibrations of 8 atoms at and around the reacting bonds, with all the others held.", "warnings": "The optimiser's points go through the program's interface for dynamics, which can warn of a trajectory's energy whenever the search jumps to an unrelated structure. A real change of electronic state at a given structure shows against its single point, and is then listed as a doubt."}, "known_errors": ["Where 17 saddles from the same search were set against experiments, mostly for small molecules on silicon and metals, r²SCAN+rVV10's energy from the gas was off by 0.38 eV on average (70% of their mean size), and too low in 16. Against seven measured activation energies of eliminations from silanes, halodisilanes and germanes in the gas, r²SCAN+rVV10 with zero-point terms was off by 0.18 eV on average (8%), and missed our mark on the changes between like reactions (0.28 eV off, or about 100% of their mean size). On those molecules ωB97M-V (7%) and CCSD(T) (5%) met our marks. The highest step of one atom's removal didn't predict the measured activation energies of eight whole etches of Si and SiO₂, and missed our mark. Three of those, all by halogens or their atoms, had a stage for which no path to a stable product was found, and the other five were off by 0.8 eV on average (about 80%).", "In a random 44 steps with a whole barrier, a harder search from another seed moved that by a mean 0.04 eV (3%), and lowered no highest saddle by over 0.05 eV, but in two it found only a barrier 0.3 or 0.5 eV (5 or 48%) higher. Of eight with a partial or stray path, it lowered one by 1.05 eV (75% of those barriers' mean). Of 11 with no barrier, it gave a saddle in one. ", "Energies are electronic ones, extrapolated to no smearing, with no zero-point, thermal or entropy terms and no spin–orbit coupling. They hold for this slab and coverage, and the slab's size wasn't varied for this case."], "reacting_bonds": {"mechanism_searched": "The reacting Si atom gains Cl, and the O atom from which it parts gains H.", "site_and_mechanism": "directly", "bonds_to_form": ["Si81–Cl112", "O78–H113"], "bonds_to_break": ["Cl112–H113", "Si81–O78"]}, "outcome": "One saddle was found on the path.", "values": [{"quantity": "barrier", "definition": "The energy of the saddle less that of the adsorbed complex. The path itself starts 0.20 eV above the latter, and no barrier between those two was calculated.", "eV": {"r²SCAN+rVV10": 1.61, "CCSD(T) on a cluster": 1.77, "HSE06-D3(BJ)": 1.61, "rev-vdW-DF2": 1.54, "RPBE": 1.63, "ωB97M-V": 1.62}, "agreement": "The slab's 4 methods with dispersion span 0.08 eV, or 5% of r²SCAN+rVV10's value.", "zero_point_term_to_add_eV": {"r²SCAN+rVV10": 0.06}}, {"quantity": "saddle's energy from the gas", "definition": "The energy of the saddle less that of the reactants apart. It's negative where the saddle lies below the gas's level.", "eV": {"r²SCAN+rVV10": 1.13, "CCSD(T) on a cluster": 1.34, "HSE06-D3(BJ)": 1.13, "rev-vdW-DF2": 1.1, "RPBE": 1.49, "ωB97M-V": 1.19}, "agreement": "The slab's 4 methods with dispersion agree on the sign, and span 0.09 eV, or 8% of r²SCAN+rVV10's value. RPBE, without dispersion, has the same sign as r²SCAN+rVV10.", "zero_point_term_to_add_eV": {"r²SCAN+rVV10": 0.12}}, {"quantity": "reverse barrier", "definition": "The energy of the saddle less that of the path's end.", "eV": {"r²SCAN+rVV10": 0.36, "CCSD(T) on a cluster": 0.46, "HSE06-D3(BJ)": 0.35, "rev-vdW-DF2": 0.27, "RPBE": 0.33, "ωB97M-V": 0.4}, "agreement": "The slab's 4 methods with dispersion span 0.13 eV, or 36% of r²SCAN+rVV10's value.", "zero_point_term_to_add_eV": {"r²SCAN+rVV10": 0.0}}, {"quantity": "adsorption energy", "definition": "The energy of the adsorbed complex less that of the reactants apart. It's negative where the gas binds, before it reacts. Only places near the reacting sites were searched.", "eV": {"r²SCAN+rVV10": -0.48, "CCSD(T) on a cluster": -0.43, "HSE06-D3(BJ)": -0.48, "rev-vdW-DF2": -0.44, "RPBE": -0.14, "ωB97M-V": -0.43}, "agreement": "The slab's 4 methods with dispersion agree on the sign, and span 0.05 eV, or 10% of r²SCAN+rVV10's value. RPBE, without dispersion, has the same sign as r²SCAN+rVV10.", "zero_point_term_to_add_eV": {"r²SCAN+rVV10": 0.06}}, {"quantity": "reaction energy", "definition": "The energy of the path's end less that of the reactants apart. It's negative where the step releases energy. The product is the minimum in which this path ends, and may not be the lowest.", "eV": {"r²SCAN+rVV10": 0.77, "CCSD(T) on a cluster": 0.88, "HSE06-D3(BJ)": 0.78, "rev-vdW-DF2": 0.83, "RPBE": 1.16, "ωB97M-V": 0.79}, "agreement": "The slab's 4 methods with dispersion agree on the sign, and span 0.06 eV, or 8% of r²SCAN+rVV10's value. RPBE, without dispersion, has the same sign as r²SCAN+rVV10.", "zero_point_term_to_add_eV": {"r²SCAN+rVV10": 0.12}}, {"quantity": "reaction energy to the lowest product found", "definition": "The same equation's energy, to the lowest product of a separate search over sites and conformers, which a learned potential proposed and DFT relaxed. No path to that product was calculated. This case's series take this value. Its route or site: directly. In it O57 is bonded to H113 and Si53; Si81 is bonded to O78, F111, Cl112 and S85; Cl112 is bonded to Si81; H113 is bonded to O57.", "eV": {"r²SCAN+rVV10": 0.22, "CCSD(T) on a cluster": 0.34, "HSE06-D3(BJ)": 0.21, "rev-vdW-DF2": 0.24, "RPBE": 0.57, "ωB97M-V": 0.24}, "agreement": "The slab's 4 methods with dispersion agree on the sign, and span 0.03 eV, or 14% of r²SCAN+rVV10's value. RPBE, without dispersion, has the same sign as r²SCAN+rVV10."}], "rate_constants": {"about": "log₁₀ of rates in s⁻¹ over one saddle at one site, by harmonic transition-state theory. Each takes its method's energies, and r²SCAN+rVV10's quantum vibrations of the atoms that the zero-point terms cover, with those under 50 cm⁻¹ raised to that. The spread is that of the methods with dispersion. It isn't the whole error, since tunnelling, other paths, anharmonic motion and the other atoms' entropy are left out. None is given where a barrier is too low for the theory, or from a molecule that the method binds by under 3kT. They haven't been checked against measurements, and aren't rates of growth or etching.", "tables": [{"of": "From the gas over the saddle. It's for a free site and an ideal gas at 1 Torr, and holds while adsorbed molecules mostly desorb again. None is given where they would mostly fill the site.", "rates": [{"celsius": 25, "log10_per_second": {"r²SCAN+rVV10": -18.6, "CCSD(T) on a cluster": -22.2, "HSE06-D3(BJ)": -18.6, "rev-vdW-DF2": -18.1, "RPBE": -24.7, "ωB97M-V": -19.7}, "spread_in_decades": 4.1}, {"celsius": 250, "log10_per_second": {"r²SCAN+rVV10": -9.6, "CCSD(T) on a cluster": -11.6, "HSE06-D3(BJ)": -9.6, "rev-vdW-DF2": -9.3, "RPBE": -13.1, "ωB97M-V": -10.2}, "spread_in_decades": 2.3}, {"celsius": 600, "log10_per_second": {"r²SCAN+rVV10": -4.7, "CCSD(T) on a cluster": -6.0, "HSE06-D3(BJ)": -4.8, "rev-vdW-DF2": -4.6, "RPBE": -6.8, "ωB97M-V": -5.1}, "spread_in_decades": 1.4}]}, {"of": "From the adsorbed complex over the saddle. The molecule can desorb instead, so this doesn't rank gases by how readily they react.", "rates": [{"celsius": 25, "log10_per_second": {"r²SCAN+rVV10": -16.2, "CCSD(T) on a cluster": -19.0, "HSE06-D3(BJ)": -16.3, "rev-vdW-DF2": -15.1, "RPBE": -16.6, "ωB97M-V": -16.5}, "spread_in_decades": 3.9}, {"celsius": 250, "log10_per_second": {"r²SCAN+rVV10": -4.1, "CCSD(T) on a cluster": -5.7, "HSE06-D3(BJ)": -4.1, "rev-vdW-DF2": -3.5, "RPBE": null, "ωB97M-V": -4.3}, "spread_in_decades": 2.2}, {"celsius": 600, "log10_per_second": {"r²SCAN+rVV10": 2.3, "CCSD(T) on a cluster": 1.4, "HSE06-D3(BJ)": 2.3, "rev-vdW-DF2": 2.7, "RPBE": null, "ωB97M-V": 2.2}, "spread_in_decades": 1.3}]}, {"of": "Backwards from the path's end over the saddle.", "rates": [{"celsius": 25, "log10_per_second": {"r²SCAN+rVV10": 6.4, "CCSD(T) on a cluster": 4.7, "HSE06-D3(BJ)": 6.5, "rev-vdW-DF2": 7.9, "RPBE": 6.9, "ωB97M-V": 5.7}, "spread_in_decades": 3.2}, {"celsius": 250, "log10_per_second": {"r²SCAN+rVV10": 9.0, "CCSD(T) on a cluster": 8.0, "HSE06-D3(BJ)": 9.0, "rev-vdW-DF2": 9.8, "RPBE": 9.3, "ωB97M-V": 8.6}, "spread_in_decades": 1.8}, {"celsius": 600, "log10_per_second": {"r²SCAN+rVV10": 10.3, "CCSD(T) on a cluster": 9.7, "HSE06-D3(BJ)": 10.4, "rev-vdW-DF2": 10.8, "RPBE": 10.5, "ωB97M-V": 10.1}, "spread_in_decades": 1.1}]}]}, "states": {"about": "All of these are r²SCAN+rVV10's, unless a key names another method. An atom's number is its place in the cell, and a bonded neighbour is any atom within about 1.3 times the sum of the covalent radii, which at a saddle can be a mere contact. Energies count from the surface before the step, with any arriving gas far away. An imaginary wavenumber is from DFT's curvature along a direction that the optimiser's model gave, so its size is a lower limit. Stiff vibrations are the harmonic ones above 1300 cm⁻¹, of the atoms around the reacting bonds alone. A slab's gap and edges are those of the whole thin slab at its k-points, surface states and underside included, so they aren't the material's own. Where a molecule has no bound empty level, its LUMO is a state of its box. The dipole is the whole cell's, and is positive where its positive end is on top.", "in_order": [{"state": "the surface before the step", "is": "a minimum", "lengths_Å": {"Si81–O78": 1.61}, "bonded_neighbours_Å": {"O78": "Si81 1.61, Si54 1.62", "Si81": "F111 1.59, O78 1.61, O57 1.61, S85 2.09"}, "bader_charges_e": {"O78": -1.69, "Si81": 3.25}, "gap_eV": {"r²SCAN+rVV10": 5.66, "HSE06-D3(BJ)": 6.43}, "band_edges_from_the_vacuum_eV": {"r²SCAN+rVV10": {"highest_filled": -7.24, "lowest_empty": -1.57}, "HSE06-D3(BJ)": {"highest_filled": -7.82, "lowest_empty": -1.4}}, "dipole_e_Å": -0.12, "angles_deg": {"Si81–O78–Si54": 138}}, {"state": "the arriving gas", "is": "a molecule of HCl", "lengths_Å": {"Cl112–H113": 1.28}, "stiff_vibrations_per_cm": [2973], "bonded_neighbours_Å": {"Cl112": "H113 1.28", "H113": "Cl112 1.28"}, "bader_charges_e": {"Cl112": -0.29, "H113": 0.29}, "homo_lumo_gap_eV": {"r²SCAN+rVV10": 7.77, "HSE06-D3(BJ)": 8.29}}, {"state": "the adsorbed complex", "is": "a minimum off the path, the lowest that was found with the gas whole, which may lie at another site", "energy_eV": -0.48, "lengths_Å": {"Cl112–H113": 1.31, "H113–O97": 1.81, "Cl112–H102": 2.36}, "stiff_vibrations_per_cm": [2558], "bonded_neighbours_Å": {"O97": "H101 0.97, Si73 1.64", "H102": "O98 0.97", "Cl112": "H113 1.31", "H113": "Cl112 1.31"}, "bader_charges_e": {"O97": -1.45, "H102": 0.63, "Cl112": -0.4, "H113": 0.39, "sum over the atoms from the gas": -0.01}, "gap_eV": {"r²SCAN+rVV10": 5.62, "HSE06-D3(BJ)": 6.4}, "dipole_e_Å": -0.24}, {"state": "the path's start", "is": "a minimum", "energy_eV": -0.28, "lengths_Å": {"Si81–Cl112": 3.98, "O78–H113": 3.04, "Cl112–H113": 1.29, "Si81–O78": 1.61}}, {"state": "the saddle", "is": "a saddle", "energy_eV": 1.13, "lengths_Å": {"Si81–Cl112": 2.46, "O78–H113": 0.99, "Cl112–H113": 2.14, "Si81–O78": 1.82}, "angles_deg": {"H113–Cl112–Si81": 57, "O78–Si81–Cl112": 76, "Cl112–H113–O78": 113, "Si81–O78–H113": 100}, "imaginary_wavenumber_per_cm": 142, "stiff_vibrations_per_cm": [3389], "bonded_neighbours_Å": {"O78": "H113 0.99, Si54 1.71, Si81 1.82", "Si81": "F111 1.61, O57 1.64, O78 1.82, S85 2.09, Cl112 2.46", "Cl112": "Si81 2.46", "H113": "O78 0.99"}, "bader_charges_e": {"O78": -1.53, "Si81": 3.16, "Cl112": -0.72, "H113": 0.64, "sum over the atoms from the gas": -0.08}, "gap_eV": {"r²SCAN+rVV10": 5.33, "HSE06-D3(BJ)": 6.14}, "dipole_e_Å": -0.43}, {"state": "the path's end", "is": "a minimum", "energy_eV": 0.77, "lengths_Å": {"Si81–Cl112": 2.04, "O78–H113": 0.96, "Cl112–H113": 3.64, "Si81–O78": 2.84}, "stiff_vibrations_per_cm": [3783], "bonded_neighbours_Å": {"O78": "H113 0.96, Si54 1.62", "Si81": "F111 1.59, O57 1.62, Cl112 2.04, S85 2.11", "Cl112": "Si81 2.04", "H113": "O78 0.96"}, "bader_charges_e": {"O78": -1.47, "Si81": 3.16, "Cl112": -0.77, "H113": 0.62, "sum over the atoms from the gas": -0.15}, "gap_eV": {"r²SCAN+rVV10": 5.76, "HSE06-D3(BJ)": 6.49}, "dipole_e_Å": -0.03}]}, "structures": {"about": "Positions in Å of the reacting groups and the atoms that hold them, with the vacuum along +z. The minima and saddles are r²SCAN+rVV10's. The slab is periodic in its plane, so two bonded atoms may be printed a cell apart.", "the path's start": "Si54 4.54 0.39 11.28; O57 7.33 -1.56 11.60; O78 5.72 0.36 12.41; Si81 6.98 -0.55 12.80; S85 8.55 0.63 13.52; F111 6.51 -1.45 14.04; Cl112 5.95 1.87 15.79; H113 6.73 1.99 14.76", "the saddle": "Si54 4.65 0.38 11.30; O57 7.40 -1.43 11.66; O78 6.04 0.52 12.28; Si81 7.17 -0.65 13.09; S85 8.76 0.61 13.60; F111 7.10 -1.98 14.00; Cl112 5.76 0.18 14.93; H113 5.88 1.15 13.02", "the path's end": "Si54 4.75 0.46 11.32; O57 7.61 -1.71 12.07; O78 5.96 0.73 12.35; Si81 7.79 -1.08 13.55; S85 8.67 0.83 13.62; F111 8.71 -2.02 14.44; Cl112 6.07 -1.21 14.63; H113 6.50 1.52 12.26"}, "run_times": ["relaxations with the learned potential PET-MAD and D3(BJ) (111 atoms): 95 s on 8 vCPUs (AMD EPYC).", "r²SCAN+rVV10 relaxation, with the learned potential PET-MAD choosing the steps, 11 runs (111 to 113 atoms): 31 to 128 s each on 16 vCPUs (AMD EPYC, AMD EPYC 9755, Intel Xeon).", "r²SCAN+rVV10 single point, with a search for lower electronic states, 14 runs (111 to 113 atoms): 39 to 107 s each on 16 vCPUs (AMD EPYC, AMD EPYC 9755, Intel Xeon, Intel Xeon 6975P-C).", "search for the lowest product with the learned potential PET-MAD and D3(BJ) (113 atoms): 537 s on 16 vCPUs (AMD EPYC).", "search for the step's paths with the learned potential PET-MAD and D3(BJ) (113 atoms): 2,086 s on 16 vCPUs (Intel Xeon).", "starts for a second search with the learned potential PET-MAD and D3(BJ) (113 atoms): 251 s on 8 vCPUs (Intel Xeon).", "searches for saddles and their ends with a learned potential, and not DFT (113 atoms): 108 s on one shared H100.", "single points on a second search's paths with the learned potential PET-MAD and D3(BJ) (113 atoms): 44 s on 4 vCPUs (Intel Xeon).", "r²SCAN+rVV10 relaxation of a molecule in the DFT code, with the learned potential PET-MAD choosing the steps (2 atoms): 14 s on 8 vCPUs (AMD EPYC).", "r²SCAN+rVV10 single point of a molecule in the DFT code, with a search for lower electronic states (2 atoms): 14 s on 8 vCPUs (AMD EPYC).", "r²SCAN+rVV10 search for saddles and their ends in the DFT code, with the learned potential PET-MAD choosing the steps (113 atoms): 506 s on 16 vCPUs (AMD EPYC).", "first guesses at the step's saddles with the learned potential PET-MAD and D3(BJ) (113 atoms): 346 s on 16 vCPUs (AMD EPYC).", "relaxations with a learned potential, and not DFT (113 atoms): 57 s on one shared H100.", "checks of the proposed structures with the learned potential PET-MAD and D3(BJ) (113 atoms): 31 s on 8 vCPUs (AMD EPYC).", "rev-vdW-DF2 single point, with a search for lower electronic states, 2 runs (111 to 113 atoms): 29 to 92 s each on 16 vCPUs (AMD EPYC, Intel Xeon).", "RPBE single point, with a search for lower electronic states, 2 runs (111 to 113 atoms): 23 to 26 s each on 16 vCPUs (AMD EPYC).", "HSE06-D3(BJ) single point, with a search for lower electronic states (113 atoms): 351 s on 16 vCPUs (AMD EPYC 9755).", "ωB97M-V single point, with a search for lower electronic states (113 atoms): 1,033 s on 16 vCPUs (Intel Xeon).", "rev-vdW-DF2 single point of a molecule in the DFT code, with a search for lower electronic states (2 atoms): 11 s on 8 vCPUs (AMD EPYC).", "RPBE single point of a molecule in the DFT code, with a search for lower electronic states (2 atoms): 6 s on 8 vCPUs (AMD EPYC).", "HSE06-D3(BJ) single point of a molecule in the DFT code, with a search for lower electronic states (2 atoms): 11 s on 8 vCPUs (AMD EPYC).", "ωB97M-V single point of a molecule in the DFT code, with a search for lower electronic states (2 atoms): 27 s on 8 vCPUs (AMD EPYC).", "HSE06-D3(BJ) single point, with a search for lower electronic states (111 atoms): 14 s on one H200.", "ωB97M-V single point, with a search for lower electronic states (111 atoms): 31 s on one H100.", "rev-vdW-DF2 single points on 3 structures in the DFT code, with a search for lower electronic states (113 atoms): 198 s on 16 vCPUs (AMD EPYC 9755).", "RPBE single points on 3 structures in the DFT code, with a search for lower electronic states (113 atoms): 169 s on 16 vCPUs (AMD EPYC 9755).", "HSE06-D3(BJ) single points on 3 structures in the DFT code, with a search for lower electronic states (113 atoms): 43 s on one H100.", "ωB97M-V single points on 3 structures in the DFT code, with a search for lower electronic states (113 atoms): 74 s on one H100.", "r²SCAN+rVV10 force constants by finite differences in the DFT code, 4 runs (111 to 113 atoms): 230 to 2,356 s each on 16 vCPUs (AMD EPYC, AMD EPYC 9755, Intel Xeon).", "r²SCAN+rVV10 force constants by finite differences in the DFT code (2 atoms): 23 s on 8 vCPUs (AMD EPYC).", "single points of a molecule or a capped cluster in HSE06-D3(BJ), ωB97M-V, r²SCAN+rVV10, in a triple-zeta basis, in the DFT code, 7 runs (2 to 13 atoms): 3 to 17 s each on 8 vCPUs (AMD EPYC, AMD EPYC 9755, Intel Xeon).", "CCSD(T) of a molecule or a capped cluster in a triple-zeta basis, with MP2 in a quadruple-zeta one, in the DFT code, 6 runs (11 to 13 atoms): 25 to 150 s each on 16 vCPUs (AMD EPYC, AMD EPYC 9755, Intel Xeon).", "CCSD(T) of a molecule or a capped cluster in a triple-zeta basis, with MP2 in a quadruple-zeta one, in the DFT code (2 atoms): 3 s on 8 vCPUs (AMD EPYC)."]}